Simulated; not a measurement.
{"film": "amorphous In–Ga oxide (In:Ga = 1:2)", "defect": "none", "method": "Plane-wave PAW DFT in VASP 6.6.1, with the potentials In_d, Ga_d_GW, Zn, O and H, at 450 eV, in a periodic amorphous cell of about 72 metal atoms, made self-consistent at the one k-point (¼, ¼, ¼). Each run begins with a rough one in PBEsol, which in a charged cell gives a BRMIX warning, as it starts from neutral atoms. Every run is a single point at a structure that r²SCAN relaxed in our DFT code, in a cell that a learned potential had quenched. r²SCAN and LAK are meta-GGAs, and HSE06 is a screened hybrid. A shift is a core electron's binding energy, as XPS sees it, less its element's mean in the perfect cell. An initial-state shift has no hole, and is that of the depth of r²SCAN's 1s level, for the metals too. A shift with the hole comes from the cost in total energy of taking an electron from one atom's O 1s, In 3d, Ga 2p or Zn 2p shell and out of the cell, while the valence electrons relax, without spin, and the atoms and the other core electrons are held. That cost less the 1s level's depth is set against its mean over eight O, or two atoms of that metal, drawn at random from the perfect cell, and the difference is added to the initial-state shift. So a cell's drawn atoms of one element have the same mean shift in every method, and the methods' agreement on the metals is partly by construction. The crystals were relaxed in r²SCAN in VASP, and then run likewise. In, Ga and Zn count as bonded to O within 2.65, 2.35 and 2.5 Å, and to H within 2.45, 2.2 and 2.25, and H to O within 1.3.", "film's_making": "The film is modelled by 8 cubic, periodic and stoichiometric cells of 180 atoms, with no surface and no hydrogen of their own. A learned potential cooled each from a melt, at 10 K/ps from 1,900 to 700 K, at no pressure. r²SCAN relaxed the cells to zero pressure, though a cube keeps a shear stress of about 1 GPa, and aged them: it put a vacancy (neutral, and +2) or a proton at each O, or a hydride beside each metal atom, relaxed, undid that and relaxed again, and kept any form that was over 0.04 eV lower with no O–O or metal–metal bond. A wider search can still find lower ones. A sputtered or ALD film isn't made so, and its structure may differ.", "known_errors": "An initial-state shift can have the wrong sign beside a defect: in our first 450 or so defects, r²SCAN's hole added 0.4 to 1.0 eV at a hydroxyl, and took 0.3 to 1.0 eV from a metal with trapped electrons, 0.2 ± 0.1 from a hydride's metal and 0.1 ± 0.2 from an O beside a vacancy. Beside a charged defect that was alone, with no free carriers, the shifts would be roughly 0.2 eV higher for each positive charge and lower for each negative one, which can be 100% of them, and that isn't added. The few drawn atoms leave the zero of the shifts with a hole unsure by about 0.04 eV, or 8% of a shift of 0.5 eV. In five defects' cells, a cutoff of 600 eV or four k-points moved r²SCAN's shifts by at most 0.01 eV, or 2% of their mean size. Between gases, such shifts were within about 5% of those of PySCF with all electrons, though each metal had only two or three gases. No larger cell was tried, and no second code has repeated a film.", "lab_check": "Against hydroxyls' measured O 1s shifts in eight crystalline hydroxides and oxyhydroxides, r²SCAN's were 14% (0.16 eV) off on average, mostly too small, which passes our bar of 25%. LAK's and HSE06's were 12% off. In amorphous InGaZnO₄, ZnGa₂O₄ and ZnAl₂O₄, seven separations of O 1s from a metal's line, less the same in that metal's own oxide, were 92% (0.23 eV) off in r²SCAN, which misses that bar, though the sources themselves scatter by 0.1 to 0.3 eV. The shifts of metal–metal bonds in GaSe and InSe had the right sign and were 33% too small, but are too few for a test. No shift at a vacancy or a hydride was checked.", "series": "XPS shifts: perfect cells of amorphous In–Ga oxide (In:Ga = 1:2)", "cell": {"name": "cell 7", "atoms": "In24 Ga48 O108", "side_Å": 13.11, "film's_density_g/cm³": 5.82}, "atoms": [{"line": "In 3d of atom 7", "neighbours": "O at 2.02, 2.13, 2.14, 2.16, 2.19 and 2.50 Å; nearest metal Ga at 3.13 Å", "initial-state_shift_in_r²SCAN_eV": -0.42, "shift_with_the_hole_eV": {"r²SCAN": -0.39, "LAK": -0.41, "HSE06": -0.39}}, {"line": "In 3d of atom 16", "neighbours": "O at 2.07, 2.13, 2.13, 2.14 and 2.27 Å; nearest metal Ga at 3.04 Å", "initial-state_shift_in_r²SCAN_eV": -0.09, "shift_with_the_hole_eV": {"r²SCAN": -0.12, "LAK": -0.1, "HSE06": -0.12}}, {"line": "Ga 2p of atom 29", "neighbours": "O at 1.77, 1.86, 1.86 and 1.93 Å; nearest metal Ga at 3.15 Å", "initial-state_shift_in_r²SCAN_eV": -0.2, "shift_with_the_hole_eV": {"r²SCAN": -0.18, "LAK": -0.19, "HSE06": -0.17}}, {"line": "Ga 2p of atom 49", "neighbours": "O at 1.79, 1.83, 1.84 and 1.89 Å; nearest metal Ga at 2.96 Å", "initial-state_shift_in_r²SCAN_eV": -0.35, "shift_with_the_hole_eV": {"r²SCAN": -0.37, "LAK": -0.36, "HSE06": -0.38}}, {"line": "O 1s of atom 90", "neighbours_(and_how_many_O_each_metal_has)": "Ga at 1.81 Å (4 O), Ga at 1.85 Å (4 O), Ga at 1.91 Å (4 O)", "initial-state_shift_in_r²SCAN_eV": 0.21, "shift_with_the_hole_eV": {"r²SCAN": 0.41, "LAK": 0.42, "HSE06": 0.42}}, {"line": "O 1s of atom 132", "neighbours_(and_how_many_O_each_metal_has)": "Ga at 1.86 Å (4 O), Ga at 1.89 Å (4 O), In at 2.17 Å (6 O)", "initial-state_shift_in_r²SCAN_eV": 0.17, "shift_with_the_hole_eV": {"r²SCAN": 0.08, "LAK": 0.1, "HSE06": 0.07}}, {"line": "O 1s of atom 138", "neighbours_(and_how_many_O_each_metal_has)": "Ga at 1.80 Å (4 O), In at 2.02 Å (6 O), In at 2.22 Å (7 O)", "initial-state_shift_in_r²SCAN_eV": -0.59, "shift_with_the_hole_eV": {"r²SCAN": -0.72, "LAK": -0.73, "HSE06": -0.73}}, {"line": "O 1s of atom 146", "neighbours_(and_how_many_O_each_metal_has)": "Ga at 1.86 Å (4 O), Ga at 1.87 Å (4 O), In at 2.10 Å (4 O)", "initial-state_shift_in_r²SCAN_eV": 0.12, "shift_with_the_hole_eV": {"r²SCAN": 0.07, "LAK": 0.06, "HSE06": 0.09}}, {"line": "O 1s of atom 151", "neighbours_(and_how_many_O_each_metal_has)": "Ga at 1.84 Å (5 O), Ga at 1.85 Å (4 O), In at 2.15 Å (6 O)", "initial-state_shift_in_r²SCAN_eV": -0.01, "shift_with_the_hole_eV": {"r²SCAN": -0.06, "LAK": -0.06, "HSE06": -0.06}}, {"line": "O 1s of atom 167", "neighbours_(and_how_many_O_each_metal_has)": "Ga at 1.79 Å (4 O), Ga at 1.83 Å (4 O), In at 2.08 Å (5 O)", "initial-state_shift_in_r²SCAN_eV": 0.55, "shift_with_the_hole_eV": {"r²SCAN": 0.67, "LAK": 0.68, "HSE06": 0.7}}, {"line": "O 1s of atom 170", "neighbours_(and_how_many_O_each_metal_has)": "Ga at 1.79 Å (4 O), Ga at 1.97 Å (5 O), In at 2.11 Å (6 O)", "initial-state_shift_in_r²SCAN_eV": -0.66, "shift_with_the_hole_eV": {"r²SCAN": -0.67, "LAK": -0.68, "HSE06": -0.7}}, {"line": "O 1s of atom 174", "neighbours_(and_how_many_O_each_metal_has)": "Ga at 1.82 Å (4 O), Ga at 1.87 Å (4 O), In at 2.14 Å (5 O)", "initial-state_shift_in_r²SCAN_eV": -0.05, "shift_with_the_hole_eV": {"r²SCAN": -0.04, "LAK": -0.04, "HSE06": -0.04}}], "initial-state_shifts_of_all_its_atoms_in_r²SCAN_eV": {"In": {"atoms": 24, "standard_deviation": 0.3, "least": -0.54, "most": 0.55, "mean_by_neighbours,_where_three_or_more_have_them": {"the 9 with 5 O": 0.17, "the 13 with 6 O": -0.16}}, "Ga": {"atoms": 48, "standard_deviation": 0.24, "least": -0.39, "most": 0.51, "mean_by_neighbours,_where_three_or_more_have_them": {"the 31 with 4 O": 0.0, "the 14 with 5 O": 0.01, "the 3 with 6 O": -0.09}}, "O": {"atoms": 108, "standard_deviation": 0.37, "least": -0.91, "most": 1.1, "mean_by_neighbours,_where_three_or_more_have_them": {"the 17 with Ga3": 0.08, "the 18 with In2Ga": -0.31, "the 10 with In2Ga2": 0.15, "the 7 with In3Ga": 0.06, "the 45 with InGa2": 0.02, "the 6 with InGa3": 0.36}}}, "mean_binding_energy_of_O_1s_less_a_metal_line's,_less_the_same_in_its_crystalline_oxide_eV": {"In 3d, against In₂O₃": {"r²SCAN": 0.31, "LAK": 0.33, "HSE06": 0.31}, "Ga 2p, against β-Ga₂O₃": {"r²SCAN": -0.15, "LAK": -0.1, "HSE06": -0.13}}, "mean_seconds_for_one_hole_on_16_vCPUs,_with_the_last_two_starting_from_r²SCAN's_orbitals": {"the start in PBEsol": 339, "r²SCAN": 514, "LAK": 602, "HSE06": 2890}, "run_times": ["r²SCAN ground state, with core levels and field gradients, in VASP (180 atoms): 566 s on 16 vCPUs (Intel Xeon).", "single points with a core hole in r²SCAN, then LAK, then HSE06, in VASP, 12 runs (180 atoms): 3,233 to 7,271 s each on 16 vCPUs (AMD EPYC, Intel Xeon).", "LAK ground state, with core levels and field gradients, in VASP (180 atoms): 935 s on 16 vCPUs (Intel Xeon).", "HSE06 ground state, with core levels and field gradients, in VASP (180 atoms): 3,976 s on 16 vCPUs (AMD EPYC)."]}